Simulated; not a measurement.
{"property": "XPS core-level shifts at a defect", "host": "Hf₀.₅Zr₀.₅O₂ in hafnia's polar orthorhombic form, with Hf and Zr in alternate (001) planes", "formula": "HfZrO4", "space_group": "Pc", "defect": "C on a site of O", "symbol": "C_O(-2)", "charge": -2, "series": ["Core-level shifts of the host's atoms around a guest on a site of O in Hf₀.₅Zr₀.₅O₂ in hafnia's polar orthorhombic form, with Hf and Zr in alternate (001) planes"], "method": "Every value is calculated by DFT, and not measured, in the plane-wave PAW program VASP 6.6.1. The cell has 144 sites, on a lattice from r²SCAN in our DFT code, with one mean-value k-point, a cutoff of 410 eV and the PAW files C, Hf_sv_GW, O and Zr_sv. The start is the lowest state of this charge in an earlier search of many sites, shapes and spins, in r²SCAN and HSE06. Its relaxation is in the meta-GGA r²SCAN, as a closed shell. That state's bonds, charges and core levels are used to choose at most three atoms, within 5.5 Å of the defect. On that structure, r²SCAN, the screened hybrid HSE06 and the GGA PBEsol give each one's binding energy as the difference of two total energies (ΔSCF), without and with a whole core hole. Its electron leaves the cell, the valence electrons relax, and the atoms and the other core electrons are held. The hole has no spin, and there is no spin–orbit coupling. Such an energy holds a constant of the PAW file, so only its shift is given, from a reference in the same supercell. Our own code aligns each cell with the perfect one by its far atoms' core levels, and takes out the potential of a charged defect's images, as Kumagai and Oba's point charges (Phys. Rev. B 89, 195205) in the crystal's calculated static permittivity. Bader charges are from critic2, with the smooth valence density summed in the whole density's basins, so they can differ from all-electron ones. The warm-ups start from neutral atoms' density, which in a charged cell draws a harmless warning from VASP's mixer (BRMIX).", "definitions": "A positive shift is to a higher binding energy. It's that between two peaks of one sample, with one Fermi level, in the limit of few defects. A defect that moves the Fermi level also moves all the peaks together, which isn't counted. A charged defect's own potential is counted, with no screening by free carriers or by a nearby defect of the other sign. The initial-state part is from the Kohn–Sham core level in the ground state, and the screening part is the rest, which is negative where the electrons screen the hole better than at the reference. The final state is the one that an SCF with a closed shell reached, and there are no satellites, widths or intensities. Few atoms lie beside a dilute defect, so a shift doesn't show that its peak could be seen. A small v is a vacancy.", "lab_check": "This method missed its lab check, whose mark was a mean miss of 25%. On 36 shifts of a host's atom with one or two known bonds changed, r²SCAN's mean miss was 0.63 eV, or 56% of the measured shifts' mean size (59% in HSE06 and 52% in PBEsol). Of the 34 that were measured at 0.3 eV or more, it gave 33 the right sign and 1 almost no shift, but it gave the smaller shift of Si–H in silicon the wrong sign. All are lines of O, C, Si, Ge or As, so no metal's line was checked, and none was measured at a lone defect in a bulk crystal. They are of the same bond at a surface, at an interface or in a film, where its strain, screening and charge differ. Our shift was too large in 13 of the 14 where our defect was charged (mostly O–H), and too small in 15 of the 22 where it was neutral. On 6 shifts between two forms of a guest, mostly in heavily doped or implanted samples, r²SCAN's mean miss was 2.55 eV (89%), with every sign right. Most of that miss is from two shifts in SiO₂ between forms of opposite charge, which it made about 2.5 times too large.", "known_error": "In our tests in r²SCAN, a cell about twice as large moved 35 shifts at 16 charged defects by a mean 0.02 eV (1.5% of their mean size) and at most 0.08, and 12 shifts at 6 neutral ones by a mean 0.04 eV (6%) and at most 0.15, at a deep defect in silicon. A cutoff of 600 eV with harder PAW files for the light elements moved 20 shifts by a mean 0.01 eV (0.7%). Like atoms' core levels in the perfect cells differ by up to 0.04 eV, and mostly by under 0.01, so a shift of under 0.1 eV means little. Searching 61 defects again, with three times the random moves, found a lower state at 7 of their 183 stable charges (4%).", "notes": ["C's own line isn't given, as this defect is the reference for C's other forms in this crystal.", "In our tests on a few gas molecules, this PAW file for Hf, with its frozen core, made Hf 4f shifts from the HfO₂ molecule's line about 0.3 eV (19%) larger than all-electron ΔSCF's in PySCF."], "lines": [{"line": "Zr 3d", "atom": "Zr3", "which": "the Zr whose bonds the defect changes most, or one of several such, which is on or near a site of its own, 2.1 Å from the nearest part of the defect", "neighbours_in_r²SCAN": "1 C at 2.10 Å and 6 O at 2.11 to 2.32 Å", "Bader_charge_in_r²SCAN_e": 2.46, "against": "the line of Zr in the perfect crystal", "shift_eV": {"r²SCAN": -1.63, "HSE06": -1.73, "PBEsol": -1.51}, "agreement_between_methods": "The three methods agree on the sign. They span 0.22 eV, or 14% of their mean size.", "parts_in_r²SCAN_eV": {"initial_state": -1.22, "screening": -0.41}, "alignment_and_images_included_in_r²SCAN_eV": -0.26, "reference_sites_in_r²SCAN": [{"neighbours": "7 O at 2.04 to 2.26 Å", "Bader_charge_e": 2.67}]}, {"line": "O 1s", "atom": "O18", "which": "of the O at and around the defect, the one with the largest initial-state shift, which is on or near a site of its own, 4.2 Å from the nearest part of the defect", "neighbours_in_r²SCAN": "2 Hf at 2.10 to 2.16 Å and 1 Zr at 2.12 Å", "Bader_charge_in_r²SCAN_e": -1.33, "against": "the line of O on the same kind of site in the perfect crystal", "shift_eV": {"r²SCAN": -0.5, "HSE06": -0.52, "PBEsol": -0.48}, "shift_from_the_mean_line_of_all_its_sites_eV": {"r²SCAN": -0.72, "HSE06": -0.76, "PBEsol": -0.7}, "agreement_between_methods": "The three methods agree on the sign. They span 0.04 eV, or 8% of their mean size.", "parts_in_r²SCAN_eV": {"initial_state": -0.44, "screening": -0.06}, "alignment_and_images_included_in_r²SCAN_eV": -0.24, "reference_sites_in_r²SCAN": [{"share": 0.25, "neighbours": "2 Hf at 2.12 to 2.24 Å and 2 Zr at 2.15 to 2.26 Å", "Bader_charge_e": -1.34, "shift_from_the_mean_eV": 0.21}, {"share": 0.25, "neighbours": "2 Hf at 2.13 to 2.25 Å and 2 Zr at 2.13 to 2.26 Å", "Bader_charge_e": -1.34, "shift_from_the_mean_eV": 0.23}, {"is_this_atom's": true, "share": 0.25, "neighbours": "2 Hf at 2.04 to 2.13 Å and 1 Zr at 2.17 Å", "Bader_charge_e": -1.32, "shift_from_the_mean_eV": -0.22}, {"share": 0.25, "neighbours": "2 Zr at 2.04 to 2.16 Å and 1 Hf at 2.13 Å", "Bader_charge_e": -1.32, "shift_from_the_mean_eV": -0.22}]}, {"line": "Hf 4f", "atom": "Hf2", "which": "the Hf whose bonds the defect changes most, or one of several such, which is on or near a site of its own, 2.1 Å from the nearest part of the defect", "neighbours_in_r²SCAN": "6 O at 2.07 to 2.27 Å and 1 C at 2.09 Å", "Bader_charge_in_r²SCAN_e": 2.51, "against": "the line of Hf in the perfect crystal", "shift_eV": {"r²SCAN": -1.25, "HSE06": -1.31, "PBEsol": -1.15}, "agreement_between_methods": "The three methods agree on the sign. They span 0.16 eV, or 13% of their mean size.", "parts_in_r²SCAN_eV": {"initial_state": -0.94, "screening": -0.31}, "alignment_and_images_included_in_r²SCAN_eV": -0.26, "reference_sites_in_r²SCAN": [{"neighbours": "7 O at 2.04 to 2.25 Å", "Bader_charge_e": 2.66}]}], "structure_in_r²SCAN": {"shape": "One C lies on a 4-fold site of O, with 2 Hf at 2.09 to 2.15 Å, 2 Zr at 2.10 to 2.13 Å and 3 O at 2.63 to 2.64 Å. The site of O that holds C is of kind 1 of 4, which has 2 Hf at 2.12 to 2.24 Å and 2 Zr at 2.15 to 2.26 Å in the perfect crystal.", "largest_force_eV_per_Å": 0.02, "triplet_above_the_closed_shell_at_this_structure_and_k_point_eV": 3.06, "nearest_and_most_shifted_atoms": {"columns": "atom, x, y and z (Å from the defect's middle), Bader charge (e), and initial-state shift (eV; Hf 4f, O 1s and Zr 3d) from its own site in the perfect crystal, or for one of the defect's own atoms from its reference", "rows": ["C1 0.000 0.000 0.000 -1.77 –", "Hf2 1.392 -0.920 -1.264 +2.51 -0.94", "Zr3 1.049 1.336 1.230 +2.46 -1.22", "Zr4 -1.495 -0.914 1.207 +2.50 -1.06", "Hf5 -1.157 1.311 -1.248 +2.53 -0.82", "O6 -0.671 2.496 0.467 -1.31 -0.42", "O7 -0.167 0.016 2.631 -1.33 -0.40", "O8 -0.145 0.034 -2.637 -1.35 -0.34", "O9 -2.698 0.467 -0.038 -1.34 -0.39", "O10 2.746 0.362 -0.025 -1.33 -0.34", "O11 1.999 -2.030 0.497 -1.32 -0.38", "O12 -0.717 -2.757 0.581 -1.32 -0.42", "O13 0.499 2.457 -2.100 -1.33 -0.34", "O14 0.521 -2.650 -2.000 -1.33 -0.31", "O15 -2.121 -2.003 -2.030 -1.33 -0.23", "O16 2.480 0.376 2.538 -1.35 -0.34", "O17 1.965 3.080 0.469 -1.33 -0.42", "O18 -2.125 3.083 -2.002 -1.33 -0.44", "O19 -2.114 -1.990 3.138 -1.32 -0.43", "Zr20 -1.535 4.092 1.249 +2.65 -0.42"]}, "primitive_cell_Å": ["0.0000 5.0511 0.0000", "-0.0077 0.0000 5.0781", "5.2654 0.0000 -0.0080"], "supercell_matrix": [[-2, 1, -1], [1, -2, -1], [-1, -2, 1]], "nearest_image_Å": 12.5}, "run_times": ["r²SCAN relaxation in VASP, with core levels and a triplet's single point (144 atoms): 993 s on 16 vCPUs (AMD EPYC).", "r²SCAN relaxation of the perfect cell in VASP, with core levels (144 atoms): 748 s on 16 vCPUs (AMD EPYC).", "r²SCAN single point in VASP, and its Bader charges in critic2, 2 runs (144 atoms): 243 to 341 s each on 16 vCPUs (AMD EPYC).", "r²SCAN single points without a core hole and with each, in VASP, from a semilocal warm-up, 4 runs (144 atoms): 438 to 1,497 s each on 16 vCPUs (AMD EPYC, Intel Xeon).", "HSE06 single point without a core hole, in VASP, from a semilocal warm-up, 2 runs (144 atoms): 1,276 to 1,379 s each on 16 vCPUs (AMD EPYC).", "HSE06 single point with a core hole, in VASP, from a semilocal warm-up, 9 runs (144 atoms): 953 to 1,467 s each on 16 vCPUs (AMD EPYC, Intel Xeon).", "PBEsol single points without a core hole and with each, in VASP, from a semilocal warm-up, 4 runs (144 atoms): 208 to 577 s each on 16 vCPUs (AMD EPYC).", "PBEsol single point without a core hole, in VASP, from a semilocal warm-up (144 atoms): 122 s on 16 vCPUs (AMD EPYC)."]}